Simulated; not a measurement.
{"series": "A free film of monoclinic (P2₁/c) ZrO2 with (-111) faces, 2 layers of cations thick, at its crystal's own lattice, with both faces ended alike", "what_changes": "the ending", "about": "These values are gathered from the members' own records, and the series may have further members that aren't given here. A pair of members is compared in the methods that have both. The methods disagree on it if two put it in opposite orders, each by more than any stated margin, and it's otherwise too close to tell if one is within that margin. Signs are counted likewise. A percentage is null where the mean size is within the margin. Agreement between methods doesn't show that they're right.", "quantities": [{"quantity": "the film's gap, in eV", "methods_and_checks": [{"for": ["bare"], "about": "Single points, in VASP unless another code is named, on r²SCAN+rVV10 structures that the learned potential PET-MAD searched, at 0 K with static nuclei. One-shot HSE06 is HSE06's energy and levels on r²SCAN+rVV10's orbitals, without self-consistency. The crystals' ionisation energies in HSE06, one-shot or self-consistent, against 9 from photoemission on oxides and GaN: 7% off on average (our mark is 10%), and 3 are too large in size; the changes between them are 71% off (mark 50%), and 24 of 27 go the right way. This missed our marks. A search with twice the effort, from another seed, found a lower form, by over 0.02 J/m², in 0 of 40 bare films that keep their phase. The largest gain was 0.00 J/m², or 0% of their mean surface energy. The records give the forms so found, but a film with no such start may have missed as much. One-shot gaps are wider than self-consistent ones by 10% in TiO2, 32% in CeO2, and within 5% of them in our other compounds that had both."}, {"for": ["4 × (H2O taken up) on each face"], "about": "Single points, in VASP unless another code is named, on r²SCAN+rVV10 structures that the learned potential PET-MAD searched, at 0 K with static nuclei. One-shot HSE06 is HSE06's energy and levels on r²SCAN+rVV10's orbitals, without self-consistency. The crystals' ionisation energies in HSE06, one-shot or self-consistent, against 9 from photoemission on oxides and GaN: 7% off on average (our mark is 10%), and 3 are too large in size; the changes between them are 71% off (mark 50%), and 24 of 27 go the right way. This missed our marks. A search with twice the effort, from another seed, found a lower form, by over 0.02 J/m², in 3 of 34 films with an ending or moved ions that keep their phase. The largest gain was 0.09 J/m², or 8% of their mean surface energy. The records give the forms so found, but a film with no such start may have missed as much. With hydrogen on the faces, the levels depend on which of several nearly tied arrangements is lowest. In 33 of our first 94 watered films with several forms, those within 0.1 eV of each other differed by over 0.5 eV in the vacuum's step, and by up to 1.9 eV, or 30% of an ionisation energy. One-shot gaps are wider than self-consistent ones by 10% in TiO2, 32% in CeO2, and within 5% of them in our other compounds that had both."}, {"for": ["4 × (O replaced by 2 F) on each face"], "about": "Single points, in VASP unless another code is named, on r²SCAN+rVV10 structures that the learned potential PET-MAD searched, at 0 K with static nuclei. One-shot HSE06 is HSE06's energy and levels on r²SCAN+rVV10's orbitals, without self-consistency. The crystals' ionisation energies in HSE06, one-shot or self-consistent, against 9 from photoemission on oxides and GaN: 7% off on average (our mark is 10%), and 3 are too large in size; the changes between them are 71% off (mark 50%), and 24 of 27 go the right way. This missed our marks. A search with twice the effort, from another seed, found a lower form, by over 0.02 J/m², in 3 of 34 films with an ending or moved ions that keep their phase. The largest gain was 0.09 J/m², or 8% of their mean surface energy. The records give the forms so found, but a film with no such start may have missed as much. One-shot gaps are wider than self-consistent ones by 10% in TiO2, 32% in CeO2, and within 5% of them in our other compounds that had both."}], "members": [{"member": "bare", "r²SCAN+rVV10": 4.17, "one-shot HSE06": 5.37, "HSE06": 5.26}, {"member": "4 × (H2O taken up) on each face", "note": "Some of its molecules are on no cation, and its levels depend on how those are turned, so they aren't compared."}, {"member": "4 × (O replaced by 2 F) on each face", "note": "It lies on another cut of the crystal than the one that breaks the fewest bonds, on which it ended higher or left its phase. Its cut leaves part of a rumpled layer on each face, so each of its layers here joins parts of two. Like films may lie on either cut, and a difference between them can be mainly due to that. The bare film that its change counts from lies on another cut of the crystal, so that change includes rearranging the film from one cut to the other. Its cut leaves two unlike faces.", "r²SCAN+rVV10": 5.09, "one-shot HSE06": 6.35, "HSE06": 6.26}], "agreement": {"margin": 0.05, "all methods": {"on_each_member's_sign": {"agree": 2, "disagree": 0}, "on_each_pair's_order": {"agree": 1, "disagree": 0}}, "one-shot HSE06 against r²SCAN+rVV10": {"on_each_member's_sign": {"agree": 2, "disagree": 0}, "on_each_pair's_order": {"agree": 1, "disagree": 0}, "mean_difference": 1.23, "mean_absolute_difference_as_percent_of_the_mean_size": 26.6, "mean_absolute_difference_in_changes_between_members_as_percent_of_their_mean_size": 6.5}, "HSE06 against r²SCAN+rVV10": {"on_each_member's_sign": {"agree": 2, "disagree": 0}, "on_each_pair's_order": {"agree": 1, "disagree": 0}, "mean_difference": 1.13, "mean_absolute_difference_as_percent_of_the_mean_size": 24.4, "mean_absolute_difference_in_changes_between_members_as_percent_of_their_mean_size": 8.7}}}, {"quantity": "the crystal's ionisation energy through the film's faces, as their mean, in eV", "methods_and_checks": [{"for": ["bare"], "about": "Single points, in VASP unless another code is named, on r²SCAN+rVV10 structures that the learned potential PET-MAD searched, at 0 K with static nuclei. One-shot HSE06 is HSE06's energy and levels on r²SCAN+rVV10's orbitals, without self-consistency. The crystals' ionisation energies in HSE06, one-shot or self-consistent, against 9 from photoemission on oxides and GaN: 7% off on average (our mark is 10%), and 3 are too large in size; the changes between them are 71% off (mark 50%), and 24 of 27 go the right way. This missed our marks. A search with twice the effort, from another seed, found a lower form, by over 0.02 J/m², in 0 of 40 bare films that keep their phase. The largest gain was 0.00 J/m², or 0% of their mean surface energy. The records give the forms so found, but a film with no such start may have missed as much. One-shot gaps are wider than self-consistent ones by 10% in TiO2, 32% in CeO2, and within 5% of them in our other compounds that had both."}, {"for": ["4 × (H2O taken up) on each face"], "about": "Single points, in VASP unless another code is named, on r²SCAN+rVV10 structures that the learned potential PET-MAD searched, at 0 K with static nuclei. One-shot HSE06 is HSE06's energy and levels on r²SCAN+rVV10's orbitals, without self-consistency. The crystals' ionisation energies in HSE06, one-shot or self-consistent, against 9 from photoemission on oxides and GaN: 7% off on average (our mark is 10%), and 3 are too large in size; the changes between them are 71% off (mark 50%), and 24 of 27 go the right way. This missed our marks. A search with twice the effort, from another seed, found a lower form, by over 0.02 J/m², in 3 of 34 films with an ending or moved ions that keep their phase. The largest gain was 0.09 J/m², or 8% of their mean surface energy. The records give the forms so found, but a film with no such start may have missed as much. With hydrogen on the faces, the levels depend on which of several nearly tied arrangements is lowest. In 33 of our first 94 watered films with several forms, those within 0.1 eV of each other differed by over 0.5 eV in the vacuum's step, and by up to 1.9 eV, or 30% of an ionisation energy. One-shot gaps are wider than self-consistent ones by 10% in TiO2, 32% in CeO2, and within 5% of them in our other compounds that had both."}, {"for": ["4 × (O replaced by 2 F) on each face"], "about": "Single points, in VASP unless another code is named, on r²SCAN+rVV10 structures that the learned potential PET-MAD searched, at 0 K with static nuclei. One-shot HSE06 is HSE06's energy and levels on r²SCAN+rVV10's orbitals, without self-consistency. The crystals' ionisation energies in HSE06, one-shot or self-consistent, against 9 from photoemission on oxides and GaN: 7% off on average (our mark is 10%), and 3 are too large in size; the changes between them are 71% off (mark 50%), and 24 of 27 go the right way. This missed our marks. A search with twice the effort, from another seed, found a lower form, by over 0.02 J/m², in 3 of 34 films with an ending or moved ions that keep their phase. The largest gain was 0.09 J/m², or 8% of their mean surface energy. The records give the forms so found, but a film with no such start may have missed as much. One-shot gaps are wider than self-consistent ones by 10% in TiO2, 32% in CeO2, and within 5% of them in our other compounds that had both."}], "members": [{"member": "bare", "r²SCAN+rVV10": 6.97, "one-shot HSE06": 7.71, "HSE06": 7.67}, {"member": "4 × (H2O taken up) on each face", "note": "Some of its molecules are on no cation, and its levels depend on how those are turned, so they aren't compared."}, {"member": "4 × (O replaced by 2 F) on each face", "note": "It lies on another cut of the crystal than the one that breaks the fewest bonds, on which it ended higher or left its phase. Its cut leaves part of a rumpled layer on each face, so each of its layers here joins parts of two. Like films may lie on either cut, and a difference between them can be mainly due to that. The bare film that its change counts from lies on another cut of the crystal, so that change includes rearranging the film from one cut to the other. Its cut leaves two unlike faces.", "r²SCAN+rVV10": 9.91, "one-shot HSE06": 10.64, "HSE06": 10.8}], "agreement": {"margin": 0.05, "all methods": {"on_each_member's_sign": {"agree": 2, "disagree": 0}, "on_each_pair's_order": {"agree": 1, "disagree": 0}}, "one-shot HSE06 against r²SCAN+rVV10": {"on_each_member's_sign": {"agree": 2, "disagree": 0}, "on_each_pair's_order": {"agree": 1, "disagree": 0}, "mean_difference": 0.735, "mean_absolute_difference_as_percent_of_the_mean_size": 8.7, "mean_absolute_difference_in_changes_between_members_as_percent_of_their_mean_size": 0.3}, "HSE06 against r²SCAN+rVV10": {"on_each_member's_sign": {"agree": 2, "disagree": 0}, "on_each_pair's_order": {"agree": 1, "disagree": 0}, "mean_difference": 0.795, "mean_absolute_difference_as_percent_of_the_mean_size": 9.4, "mean_absolute_difference_in_changes_between_members_as_percent_of_their_mean_size": 6.5}}}, {"quantity": "the mean surface stress, in N/m", "methods_and_checks": [{"for": ["bare"], "about": "Single points, in VASP unless another code is named, on r²SCAN+rVV10 structures that the learned potential PET-MAD searched, at 0 K with static nuclei. One-shot HSE06 is HSE06's energy and levels on r²SCAN+rVV10's orbitals, without self-consistency. It hasn't been checked against measurements. A search with twice the effort, from another seed, found a lower form, by over 0.02 J/m², in 0 of 40 bare films that keep their phase. The largest gain was 0.00 J/m², or 0% of their mean surface energy. The records give the forms so found, but a film with no such start may have missed as much."}, {"for": ["4 × (H2O taken up) on each face", "4 × (O replaced by 2 F) on each face"], "about": "Single points, in VASP unless another code is named, on r²SCAN+rVV10 structures that the learned potential PET-MAD searched, at 0 K with static nuclei. One-shot HSE06 is HSE06's energy and levels on r²SCAN+rVV10's orbitals, without self-consistency. It hasn't been checked against measurements. A search with twice the effort, from another seed, found a lower form, by over 0.02 J/m², in 3 of 34 films with an ending or moved ions that keep their phase. The largest gain was 0.09 J/m², or 8% of their mean surface energy. The records give the forms so found, but a film with no such start may have missed as much."}], "members": [{"member": "bare", "r²SCAN+rVV10": 2.96}, {"member": "4 × (H2O taken up) on each face", "note": "Some of its molecules are on no cation, and its levels depend on how those are turned, so they aren't compared.", "r²SCAN+rVV10": 1.43}, {"member": "4 × (O replaced by 2 F) on each face", "note": "It lies on another cut of the crystal than the one that breaks the fewest bonds, on which it ended higher or left its phase. Its cut leaves part of a rumpled layer on each face, so each of its layers here joins parts of two. Like films may lie on either cut, and a difference between them can be mainly due to that. The bare film that its change counts from lies on another cut of the crystal, so that change includes rearranging the film from one cut to the other. Its cut leaves two unlike faces.", "r²SCAN+rVV10": 0.15}]}]}